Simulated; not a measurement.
{"formula": "LaPdIn4", "space_group": "Cmcm", "property": "Bader charges", "method": {"name": "r²SCAN, with Bader's analysis of the density", "program": "our DFT code", "known_error": "In our tests on over 100 crystals, our DFT code's and VASP's mean charges of an element differed by 0.01 e in the median, and by about 0.3 e at most, in perchlorates, where our DFT code's match a calculation with all the electrons."}, "notes": ["Sites are numbered by element in the order of the structure's list, and are given only where an element's atoms differ by 0.05 e or more.", "A Bader charge is not an oxidation state: in a salt it's usually smaller, and in an alloy it also counts how the atoms share the space.", "Our own script averages the atoms' charges, and gives any maximum of the density on a bond between two like atoms of a non-metal or metalloid to those atoms.", "Electrons between the atoms, as in an electride, count as an atom's unless the density has a maximum there."], "structure": {"cell": {"a": 4.593, "b": 17.072, "c": 7.385}, "sites": [["La", "4c", 0, 0.3809, 0.25], ["Pd", "4c", 0, 0.725, 0.25], ["In", "4a", 0, 0, 0], ["In", "4c", 0, 0.5699, 0.25], ["In", "8f", 0, 0.1844, 0.05]], "relaxed_in": "r²SCAN", "starting_structure": "a calculated one from the Open Quantum Materials Database"}, "values": {"mean_charges_e": {"La": 1.4, "Pd": -1.02, "In": -0.1}, "charges_of_unlike_sites_e": {"In1": -0.34, "In2": -0.13, "In3": 0.04}, "mean_basin_volumes_Å3": {"La": 24.4, "Pd": 22.0, "In": 24.6}}, "ground_state": {"method": "r²SCAN", "program": "our DFT code", "energy_above_hull_meV_per_atom": 0, "magnetic_order": "none"}, "run_times": {"this_property": ["Our DFT code, r²SCAN single point with Bader charges (12 atoms, 360 k-points): 15 s on 16 vCPUs (AMD EPYC)."]}}